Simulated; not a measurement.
{"series": "On NiCl₂(10-14), one Ni atom takes one Me₂amd after another", "what_changes": "their number", "about": "These values are gathered from the members' own records, and the series may have further members that aren't given here. A pair of members is compared in the methods that have both. The methods disagree on it if two put it in opposite orders, each by more than any stated margin, and it's otherwise too close to tell if one is within that margin. Signs are counted likewise. A percentage is null where the mean size is within the margin. Agreement between methods doesn't show that they're right.", "quantities": [{"quantity": "the energy to take up the last ligand from its acid, in eV", "methods_and_checks": ["A model of a step in thermal atomic layer etching. Materials and reagents are varied systematically, so this pair needn't be a known or workable etch. Each value is the energy of its equation's right side less the left, so a large positive one is a very unfavourable step. What isn't in square brackets is a gas. Each gas is the one written molecule, though some would condense or form dimers, as those of Al and Ga do strongly. Plane-wave PAW DFT, with no zero-point terms. Learned potentials proposed the structures, r²SCAN+rVV10 converged them, and any other method is a single point on those. RPBE has no dispersion term, so can put a state that dispersion binds, as it does a large adsorbed molecule, far too high. This sort missed our check against the temperatures at which chlorosilanes and TiCl₄ begin to etch fluoride powders, which tests only an order. Over 17 cases, the energy of an atom's whole removal from one flat face in r²SCAN+rVV10 put 28 of 38 like pairs (74%) in the measured order, where the mark was 75% and chance gives 50%. Those cases rest on seven slabs, and no other ligand or sort of surface was tested. With two or more ligands on the atom, one search alone can miss a far lower form. "], "members": [{"member": "1", "note": "[surface] + H(Me₂amd) → [Ni with 1 Me₂amd] + HCl. Me₂amd is N,N'-dimethylacetamidinate. rev-vdW-DF2 is less sure here.", "r²SCAN+rVV10": 0.05, "HSE06-D3(BJ)": 0.15, "rev-vdW-DF2": -0.01, "RPBE": 0.66}, {"member": "2", "note": "[Ni with 1 Me₂amd] + H(Me₂amd) → [Ni with 2 Me₂amd] + HCl. Me₂amd is N,N'-dimethylacetamidinate. RPBE and rev-vdW-DF2 are less sure here.", "r²SCAN+rVV10": 0.29, "HSE06-D3(BJ)": 0.41, "rev-vdW-DF2": 0.23, "RPBE": 1.2}], "agreement": {"margin": 0.03, "all methods but RPBE": {"on_each_member's_sign": {"agree": 1, "disagree": 0, "too_close_to_tell": 1}, "on_each_pair's_order": {"agree": 1, "disagree": 0}}, "all methods": {"on_each_member's_sign": {"agree": 1, "disagree": 0, "too_close_to_tell": 1}, "on_each_pair's_order": {"agree": 1, "disagree": 0}}, "HSE06-D3(BJ) against r²SCAN+rVV10": {"on_each_member's_sign": {"agree": 2, "disagree": 0}, "on_each_pair's_order": {"agree": 1, "disagree": 0}, "mean_difference": 0.11, "mean_absolute_difference_as_percent_of_the_mean_size": 64.7, "mean_absolute_difference_in_changes_between_members_as_percent_of_their_mean_size": 8.3}, "rev-vdW-DF2 against r²SCAN+rVV10": {"on_each_member's_sign": {"agree": 1, "disagree": 0, "too_close_to_tell": 1}, "on_each_pair's_order": {"agree": 1, "disagree": 0}, "mean_difference": -0.06, "mean_absolute_difference_as_percent_of_the_mean_size": 35.3, "mean_absolute_difference_in_changes_between_members_as_percent_of_their_mean_size": 0.0}, "RPBE against r²SCAN+rVV10": {"on_each_member's_sign": {"agree": 2, "disagree": 0}, "on_each_pair's_order": {"agree": 1, "disagree": 0}, "mean_difference": 0.76, "mean_absolute_difference_as_percent_of_the_mean_size": 447.1, "mean_absolute_difference_in_changes_between_members_as_percent_of_their_mean_size": 125.0}}}, {"quantity": "the energy for the atom to leave with its ligands, in eV", "methods_and_checks": ["A model of a step in thermal atomic layer etching. Materials and reagents are varied systematically, so this pair needn't be a known or workable etch. Each value is the energy of its equation's right side less the left, so a large positive one is a very unfavourable step. What isn't in square brackets is a gas. Each gas is the one written molecule, though some would condense or form dimers, as those of Al and Ga do strongly. Plane-wave PAW DFT, with no zero-point terms. Learned potentials proposed the structures, r²SCAN+rVV10 converged them, and any other method is a single point on those. RPBE has no dispersion term, so can put a state that dispersion binds, as it does a large adsorbed molecule, far too high. This sort missed our check against the temperatures at which chlorosilanes and TiCl₄ begin to etch fluoride powders, which tests only an order. Over 17 cases, the energy of an atom's whole removal from one flat face in r²SCAN+rVV10 put 28 of 38 like pairs (74%) in the measured order, where the mark was 75% and chance gives 50%. Those cases rest on seven slabs, and no other ligand or sort of surface was tested. With two or more ligands on the atom, one search alone can miss a far lower form. "], "members": [{"member": "1", "note": "[Ni with 1 Me₂amd] → [vacancy] + NiCl(Me₂amd). rev-vdW-DF2 is less sure here.", "r²SCAN+rVV10": 3.43, "HSE06-D3(BJ)": 3.26, "rev-vdW-DF2": 2.85, "RPBE": 0.96}, {"member": "2", "note": "[Ni with 2 Me₂amd] → [vacancy] + Ni(Me₂amd)₂. The Ni ion's spin changes, on which methods differ much. RPBE and rev-vdW-DF2 are less sure here.", "r²SCAN+rVV10": 3.41, "HSE06-D3(BJ)": 3.31, "rev-vdW-DF2": 2.45, "RPBE": 0.05}], "agreement": {"margin": 0.03, "all methods but RPBE": {"on_each_member's_sign": {"agree": 2, "disagree": 0}, "on_each_pair's_order": {"agree": 0, "disagree": 1}}, "all methods": {"on_each_member's_sign": {"agree": 2, "disagree": 0}, "on_each_pair's_order": {"agree": 0, "disagree": 1}}, "HSE06-D3(BJ) against r²SCAN+rVV10": {"on_each_member's_sign": {"agree": 2, "disagree": 0}, "on_each_pair's_order": {"agree": 0, "disagree": 0, "too_close_to_tell": 1}, "mean_difference": -0.135, "mean_absolute_difference_as_percent_of_the_mean_size": 3.9, "mean_absolute_difference_in_changes_between_members_as_percent_of_their_mean_size": null}, "rev-vdW-DF2 against r²SCAN+rVV10": {"on_each_member's_sign": {"agree": 2, "disagree": 0}, "on_each_pair's_order": {"agree": 0, "disagree": 0, "too_close_to_tell": 1}, "mean_difference": -0.77, "mean_absolute_difference_as_percent_of_the_mean_size": 22.5, "mean_absolute_difference_in_changes_between_members_as_percent_of_their_mean_size": null}, "RPBE against r²SCAN+rVV10": {"on_each_member's_sign": {"agree": 2, "disagree": 0}, "on_each_pair's_order": {"agree": 0, "disagree": 0, "too_close_to_tell": 1}, "mean_difference": -2.92, "mean_absolute_difference_as_percent_of_the_mean_size": 85.2, "mean_absolute_difference_in_changes_between_members_as_percent_of_their_mean_size": null}}}, {"quantity": "the energy of the whole removal from this site, in eV", "methods_and_checks": ["A model of a step in thermal atomic layer etching. Materials and reagents are varied systematically, so this pair needn't be a known or workable etch. Each value is the energy of its equation's right side less the left, so a large positive one is a very unfavourable step. What isn't in square brackets is a gas. Each gas is the one written molecule, though some would condense or form dimers, as those of Al and Ga do strongly. Plane-wave PAW DFT, with no zero-point terms. Learned potentials proposed the structures, r²SCAN+rVV10 converged them, and any other method is a single point on those. RPBE has no dispersion term, so can put a state that dispersion binds, as it does a large adsorbed molecule, far too high. This sort missed our check against the temperatures at which chlorosilanes and TiCl₄ begin to etch fluoride powders, which tests only an order. Over 17 cases, the energy of an atom's whole removal from one flat face in r²SCAN+rVV10 put 28 of 38 like pairs (74%) in the measured order, where the mark was 75% and chance gives 50%. Those cases rest on seven slabs, and no other ligand or sort of surface was tested. With two or more ligands on the atom, one search alone can miss a far lower form. "], "members": [{"member": "1", "note": "[surface] + H(Me₂amd) → [vacancy] + NiCl(Me₂amd) + HCl. rev-vdW-DF2 is less sure here.", "r²SCAN+rVV10": 3.48, "HSE06-D3(BJ)": 3.41, "rev-vdW-DF2": 2.84, "RPBE": 1.62, "ωB97M-V": 3.58}, {"member": "2", "note": "[surface] + 2 H(Me₂amd) → [vacancy] + Ni(Me₂amd)₂ + 2 HCl. The Ni ion's spin changes, on which methods differ much. RPBE and rev-vdW-DF2 are less sure here.", "r²SCAN+rVV10": 3.74, "HSE06-D3(BJ)": 3.87, "rev-vdW-DF2": 2.67, "RPBE": 1.91, "ωB97M-V": 3.99}], "agreement": {"margin": 0.03, "all methods but RPBE": {"on_each_member's_sign": {"agree": 2, "disagree": 0}, "on_each_pair's_order": {"agree": 0, "disagree": 1}}, "all methods": {"on_each_member's_sign": {"agree": 2, "disagree": 0}, "on_each_pair's_order": {"agree": 0, "disagree": 1}}, "HSE06-D3(BJ) against r²SCAN+rVV10": {"on_each_member's_sign": {"agree": 2, "disagree": 0}, "on_each_pair's_order": {"agree": 1, "disagree": 0}, "mean_difference": 0.03, "mean_absolute_difference_as_percent_of_the_mean_size": 2.8, "mean_absolute_difference_in_changes_between_members_as_percent_of_their_mean_size": 76.9}, "rev-vdW-DF2 against r²SCAN+rVV10": {"on_each_member's_sign": {"agree": 2, "disagree": 0}, "on_each_pair's_order": {"agree": 0, "disagree": 1}, "mean_difference": -0.855, "mean_absolute_difference_as_percent_of_the_mean_size": 23.7, "mean_absolute_difference_in_changes_between_members_as_percent_of_their_mean_size": 165.4}, "ωB97M-V against r²SCAN+rVV10": {"on_each_member's_sign": {"agree": 2, "disagree": 0}, "on_each_pair's_order": {"agree": 1, "disagree": 0}, "mean_difference": 0.175, "mean_absolute_difference_as_percent_of_the_mean_size": 4.8, "mean_absolute_difference_in_changes_between_members_as_percent_of_their_mean_size": 57.7}, "RPBE against r²SCAN+rVV10": {"on_each_member's_sign": {"agree": 2, "disagree": 0}, "on_each_pair's_order": {"agree": 1, "disagree": 0}, "mean_difference": -1.85, "mean_absolute_difference_as_percent_of_the_mean_size": 51.1, "mean_absolute_difference_in_changes_between_members_as_percent_of_their_mean_size": 11.5}}}, {"quantity": "the energy of the whole removal from the bulk crystal, in eV", "methods_and_checks": ["A model of a step in thermal atomic layer etching. Materials and reagents are varied systematically, so this pair needn't be a known or workable etch. Each value is the energy of its equation's right side less the left, so a large positive one is a very unfavourable step. What isn't in square brackets is a gas. Each gas is the one written molecule, though some would condense or form dimers, as those of Al and Ga do strongly. Plane-wave PAW DFT, with no zero-point terms. Learned potentials proposed the structures, r²SCAN+rVV10 converged them, and any other method is a single point on those. RPBE has no dispersion term, so can put a state that dispersion binds, as it does a large adsorbed molecule, far too high. This sort missed our check against the temperatures at which chlorosilanes and TiCl₄ begin to etch fluoride powders, which tests only an order. Over 17 cases, the energy of an atom's whole removal from one flat face in r²SCAN+rVV10 put 28 of 38 like pairs (74%) in the measured order, where the mark was 75% and chance gives 50%. Those cases rest on seven slabs, and no other ligand or sort of surface was tested. With two or more ligands on the atom, one search alone can miss a far lower form. "], "members": [{"member": "1", "note": "[Ni's share of the crystal] + H(Me₂amd) → NiCl(Me₂amd) + HCl.", "r²SCAN+rVV10": 2.67, "HSE06-D3(BJ)": 2.66, "rev-vdW-DF2": 2.12, "RPBE": 1.12, "ωB97M-V": 2.74}, {"member": "2", "note": "[Ni's share of the crystal] + 2 H(Me₂amd) → Ni(Me₂amd)₂ + 2 HCl. The Ni ion's spin changes, on which methods differ much.", "r²SCAN+rVV10": 2.93, "HSE06-D3(BJ)": 3.13, "rev-vdW-DF2": 1.95, "RPBE": 1.41, "ωB97M-V": 3.14}], "agreement": {"margin": 0.03, "all methods but RPBE": {"on_each_member's_sign": {"agree": 2, "disagree": 0}, "on_each_pair's_order": {"agree": 0, "disagree": 1}}, "all methods": {"on_each_member's_sign": {"agree": 2, "disagree": 0}, "on_each_pair's_order": {"agree": 0, "disagree": 1}}, "HSE06-D3(BJ) against r²SCAN+rVV10": {"on_each_member's_sign": {"agree": 2, "disagree": 0}, "on_each_pair's_order": {"agree": 1, "disagree": 0}, "mean_difference": 0.095, "mean_absolute_difference_as_percent_of_the_mean_size": 3.7, "mean_absolute_difference_in_changes_between_members_as_percent_of_their_mean_size": 80.8}, "rev-vdW-DF2 against r²SCAN+rVV10": {"on_each_member's_sign": {"agree": 2, "disagree": 0}, "on_each_pair's_order": {"agree": 0, "disagree": 1}, "mean_difference": -0.765, "mean_absolute_difference_as_percent_of_the_mean_size": 27.3, "mean_absolute_difference_in_changes_between_members_as_percent_of_their_mean_size": 165.4}, "ωB97M-V against r²SCAN+rVV10": {"on_each_member's_sign": {"agree": 2, "disagree": 0}, "on_each_pair's_order": {"agree": 1, "disagree": 0}, "mean_difference": 0.14, "mean_absolute_difference_as_percent_of_the_mean_size": 5.0, "mean_absolute_difference_in_changes_between_members_as_percent_of_their_mean_size": 53.8}, "RPBE against r²SCAN+rVV10": {"on_each_member's_sign": {"agree": 2, "disagree": 0}, "on_each_pair's_order": {"agree": 1, "disagree": 0}, "mean_difference": -1.54, "mean_absolute_difference_as_percent_of_the_mean_size": 54.8, "mean_absolute_difference_in_changes_between_members_as_percent_of_their_mean_size": 11.5}}}]}